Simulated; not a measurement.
{"formula": "CrCoNiGa", "space_group": "F-43m", "property": "magnetocrystalline anisotropy and orbital moments", "method": {"name": "r²SCAN with spin–orbit coupling, by second variation with a local stand-in for r²SCAN's exchange–correlation kernel in the spins' response", "program": "dft", "known_error": "We haven't tested its orbital moments against measurements."}, "notes": ["Orbital moments are means over a site's atoms, within atomic spheres, in second variation, and positive where parallel to the atom's spin.", "The finest k-mesh has 729 points, with 40 empty bands and a smearing of 0.1 eV.", "The remaining notes are on the crystal's structure and ground state.", "r²SCAN puts the magnetic metals Cr, Fe and Co too low in energy beside many of their compounds, so one that has been made can seem unstable, most of all where that element is among its competing phases.", "r²SCAN can give a metal moments that are too large, or that the real one lacks, and can choose the wrong order."], "values": {"anisotropy_constant_MJ_per_m3": null, "spin_magnetisation_T": 1.0, "orbital_moments_μB": {"spins along a": {"Cr": -0.017, "Co": 0.03, "Ni": 0.019}}}, "structure": {"cell": {"a": 5.733}, "sites": [["Cr", "4a", 0, 0, 0], ["Co", "4c", 0.25, 0.25, 0.25], ["Ni", "4d", 0.75, 0.75, 0.75], ["Ga", "4b", 0.5, 0.5, 0.5]], "relaxed_in": "r²SCAN", "starting_structure": "a calculated one from the Open Quantum Materials Database"}, "ground_state": {"method": "r²SCAN", "program": "dft", "energy_above_hull_meV_per_atom": 32, "magnetic_order": "ferromagnetic"}, "notes_on_the_results": {"notes": ["Spin–orbit coupling is added to the collinear state by second variation. In r²SCAN the spin moments within atomic spheres are Cr 2.42, Co 1.17, Ni 0.53, Ga −0.06 μB.", "The crystal and its order are cubic, so to second order in the coupling no direction is favoured. The fourth-order constant that is left isn't calculated. In a metal it is usually some hundredths of a MJ/m³, but can be much more where an atom has a large orbital moment."]}, "run_times": {"this_property": ["r²SCAN single point with force-theorem magnetic anisotropy (4 atoms, 9×9×9 k-mesh, spin-polarised): 46 s on 4 vCPUs (Intel Xeon)."]}}